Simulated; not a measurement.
{"formula": "C21H12ClN3O", "space_group": "P-1", "property": "orbital make-up of the electronic states", "method": {"name": "r²SCAN+rVV10, with Löwdin's projections of the states", "program": "our DFT code", "known_error": "In our tests on 61 crystals, our DFT code and VASP agreed within 0.05 eV on a centre and 1 point on a share nine times in ten, but another choice of orbitals often changes a share by 10 to 60% of itself, and typically moves a centre by 0.1 eV, or by 0.3 for an early metal's d and 0.7 for a metal's p."}, "notes": ["Our DFT code projects the states on free atoms' orbitals, made orthogonal by Löwdin's method, and our own script averages over energy, so counts and shares are approximate.", "A shell's centre is the mean energy of the middle 80% of its filled states, over all its element's atoms, and its marks are the means around their 10% and 90% points. Its count includes its share of the bonds, so a formally empty shell has one too.", "What a shell has below the lowest energy that is counted, as in the 2s bands of N, O and F, is left out, so its count can be short.", "Energies are from the valence-band top, and states are counted down to −12 eV. A shell may have gaps between its marks, so its centre is a mean and needn't be a level. Weight in a distant band can pull a mark far out, and the centre too.", "The shares of the highest filled and the lowest empty state are means over any states that are degenerate with them. Those within 0.3 eV can differ, since a flatter band nearby can outweigh that state.", "The rest of the states lies in shells that aren't named, such as most elements' outer s, or in no orbital, as between the atoms.", "The remaining notes are on the crystal's structure and ground state.", "In a crystal of molecules, the gap in r²SCAN+rVV10 was typically 35 to 45% narrower than by G₀W₀ in our tests."], "structure": {"cell": {"a": 8.727, "b": 10.27, "c": 11.01, "alpha": 99.61, "beta": 97.18, "gamma": 117.79}, "sites": [["C", "2i", 0.0104, 0.2932, 0.4887], ["C", "2i", 0.0127, 0.3606, 0.2866], ["C", "2i", 0.0672, 0.7415, 0.4098], ["C", "2i", 0.0722, 0.676, 0.6126], ["C", "2i", 0.1564, 0.2386, 0.8756], ["C", "2i", 0.1717, 0.3786, 0.9249], ["C", "2i", 0.1746, 0.2972, 0.4851], ["C", "2i", 0.2295, 0.7463, 0.41], ["C", "2i", 0.2339, 0.6802, 0.6099], ["C", "2i", 0.2714, 0.2311, 0.8017], ["C", "2i", 0.2927, 0.6841, 0.058], ["C", "2i", 0.3018, 0.5115, 0.9015], ["C", "2i", 0.2958, 0.825, 0.111], ["C", "2i", 0.2956, 0.8653, 0.2392], ["C", "2i", 0.2966, 0.9231, 0.0363], ["C", "2i", 0.2946, 0.9975, 0.2913], ["C", "2i", 0.2955, 0.0552, 0.0872], ["C", "2i", 0.2931, 0.0915, 0.2145], ["C", "2i", 0.3115, 0.7141, 0.5088], ["C", "2i", 0.4021, 0.3611, 0.7773], ["C", "2i", 0.4155, 0.5004, 0.8265], ["H", "2i", 0.0014, 0.7633, 0.3322], ["H", "2i", 0.0539, 0.136, 0.8926], ["H", "2i", 0.0812, 0.3844, 0.9814], ["H", "2i", 0.2666, 0.6043, 0.1174], ["H", "2i", 0.2982, 0.658, 0.6882], ["H", "2i", 0.2975, 0.8921, 0.9376], ["H", "2i", 0.2961, 0.0279, 0.3908], ["H", "2i", 0.2904, 0.1937, 0.2554], ["H", "2i", 0.2978, 0.1305, 0.0287], ["H", "2i", 0.4359, 0.7158, 0.5054], ["H", "2i", 0.4901, 0.3531, 0.7193], ["H", "2i", 0.5174, 0.6028, 0.8088], ["O", "2i", 0.3128, 0.7743, 0.3134], ["N", "2i", 0.0889, 0.392, 0.2077], ["N", "2i", 0.3075, 0.3004, 0.479], ["N", "2i", 0.319, 0.6541, 0.9471], ["Cl", "2i", 0.2467, 0.0543, 0.7347]], "relaxed_in": "r²SCAN+rVV10", "starting_structure": "a measured one from the Crystallography Open Database"}, "values": {"filled_shells": {"C 2p": {"electrons_per_atom": 2.6, "centre_eV": -5.11, "lower_mark_eV": -9.5, "upper_mark_eV": -1.3}, "H 1s": {"electrons_per_atom": 0.7, "centre_eV": -6.07, "lower_mark_eV": -9.9, "upper_mark_eV": -3.3}, "O 2p": {"electrons_per_atom": 4.0, "centre_eV": -5.33, "lower_mark_eV": -9.1, "upper_mark_eV": -1.6}, "N 2p": {"electrons_per_atom": 3.5, "centre_eV": -3.68, "lower_mark_eV": -6.4, "upper_mark_eV": -1.1}, "Cl 3p": {"electrons_per_atom": 5.1, "centre_eV": -3.36, "lower_mark_eV": -6.7, "upper_mark_eV": -1.8}}, "shares_within_0.3_eV_of_the_valence_band_top_percent": {"C 2p": 68, "N 2p": 16, "Cl 3p": 10, "O 2p": 1, "H 1s": 1, "the rest": 3}, "shares_within_0.3_eV_of_the_conduction_band_bottom_percent": {"C 2p": 73, "N 2p": 23, "O 2p": 1, "the rest": 3}, "shares_of_the_highest_filled_state_percent": {"C 2p": 69, "N 2p": 16, "Cl 3p": 8, "O 2p": 2, "H 1s": 1, "the rest": 3}, "shares_of_the_lowest_empty_state_percent": {"C 2p": 71, "N 2p": 25, "O 2p": 1, "the rest": 3}}, "ground_state": {"method": "r²SCAN+rVV10", "program": "our DFT code", "energy_above_hull_meV_per_atom": 326, "magnetic_order": "none"}, "notes_on_the_results": {"notes": ["The remaining notes are on the crystal's structure and ground state.", "Its volume ends 6% smaller than in the measured structure from which it began. The calculation leaves out thermal and zero-point expansion."]}, "run_times": {"this_property": ["Our DFT code, r²SCAN+rVV10 single point with density of states (76 atoms, 3×3×3 k-mesh, 294-point k-mesh for the density of states): 11 min on 16 vCPUs (Intel Xeon)."]}}